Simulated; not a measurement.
{"formula": "ScAg8Zn4", "space_group": "I4/mmm", "property": "orbital make-up of the electronic states", "method": {"name": "r²SCAN, with Löwdin's projections of the states", "program": "our DFT code", "known_error": "In our tests on 61 crystals, our DFT code and VASP agreed within 0.05 eV on a centre and 1 point on a share nine times in ten, but another choice of orbitals often changes a share by 10 to 60% of itself, and typically moves a centre by 0.1 eV, or by 0.3 for an early metal's d and 0.7 for a metal's p."}, "notes": ["Our DFT code projects the states on free atoms' orbitals, made orthogonal by Löwdin's method, and our own script averages over energy, so counts and shares are approximate.", "A shell's centre is the mean energy of the middle 80% of its filled states, over all its element's atoms, and its marks are the means around their 10% and 90% points. Its count includes its share of the bonds, so a formally empty shell has one too.", "In our tests against measurement (in arXiv:1505.05245 and arXiv:2007.11150), r²SCAN put the d states of Zn and Cd 1.6 to 3.2 eV too high.", "Energies are from the Fermi level, and states are counted down to −12 eV, or −17 for Sc 3d and Zn 3d. A shell may have gaps between its marks, so its centre is a mean and needn't be a level. Weight in a distant band can pull a mark far out, and the centre too.", "Densities of states are of both spins, and are converged to about 5%, except beside narrow peaks and in dips. Those at the Fermi level are averaged over about 0.1 eV, so beside a steep edge they take in its tail.", "The d shell of Sc is wide enough to take in part of the neighbours' states, so its weight in the filled states and at the Fermi level can be too high."], "caution": "Some of these results are doubtful; see the notes after them.", "structure": {"cell": {"a": 9.241, "c": 5.129}, "sites": [["Sc", "2a", 0, 0, 0], ["Ag", "8i", 0.3464, 0, 0], ["Ag", "8j", 0.2874, 0.5, 0], ["Zn", "8f", 0.25, 0.25, 0.25]], "relaxed_in": "r²SCAN", "starting_structure": "a calculated one from the Alexandria database"}, "values": {"filled_shells": {"Sc 3d": {"electrons_per_atom": 1.8, "centre_eV": -1.61, "lower_mark_eV": -5.7, "upper_mark_eV": -0.1}, "Ag 4d": {"electrons_per_atom": 9.9, "centre_eV": -5.11, "lower_mark_eV": -6.4, "upper_mark_eV": -4.0}, "Zn 3d": {"electrons_per_atom": 10.0, "centre_eV": -7.72, "lower_mark_eV": -8.1, "upper_mark_eV": -6.8}}, "states_at_the_fermi_level_per_eV_per_atom": 0.4, "mean_states_per_eV_per_atom_in_ranges_from_the_fermi_level": {"−1.5 to 0 eV": 0.31, "−0.3 to 0 eV": 0.37, "0 to 0.3 eV": 0.48, "0 to 1.5 eV": 0.47}, "shares_at_the_fermi_level_percent": {"Sc 3d": 29, "Ag 4d": 7, "Zn 3d": 1, "the rest": 64}, "states_at_the_fermi_level_per_eV_per_atom_of_its_element": {"Sc 3d": 1.5, "Ag 4d": 0.045, "Zn 3d": 0.007}}, "ground_state": {"method": "r²SCAN", "program": "our DFT code", "energy_above_hull_meV_per_atom": 34, "magnetic_order": "none"}, "notes_on_the_results": {"notes": ["Within 1.5 eV of the Fermi level the density of states, per eV and atom and averaged over about 0.1 eV, is highest (0.77) at the upper end of that range. Within 1.5 eV of the Fermi level it is lowest (0.27) at the lower end of that range.", "The rest of the states lies in shells that aren't named, such as most elements' outer s, or in no orbital, as between the atoms. At the Fermi level it is so large that the named shells are a poor description. Most metals' empty p shells aren't projected on, so their neighbours' counts and shares take in part of that weight."]}, "run_times": {"this_property": ["Our DFT code, r²SCAN single point with density of states (13 atoms, 8×8×8 k-mesh, 15×15×15 k-mesh for the density of states): 60 s on 16 vCPUs (AMD EPYC)."]}}